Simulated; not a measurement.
{"formula": "CaMn(SO4)2", "space_group": "C2/m", "property": "orbital make-up of the electronic states", "method": {"name": "r²SCAN+U (U = 1.7 eV on Mn), with Löwdin's projections of the states", "program": "our DFT code", "known_error": "In our tests on eleven compounds of Cr to Ni, VASP's U, which acts on other orbitals than our DFT code's, gave the d states 1 to 9 points more of the valence edge, in one made the lowest empty state another band's, and moved the d states' centre up by up to 0.4 eV and the anion's p down by up to 0.6 in the five where those were compared, while another choice of orbitals often changes a share by 10 to 60% of itself."}, "notes": ["Our DFT code projects the states on free atoms' orbitals, made orthogonal by Löwdin's method, and our own script averages over energy, so counts and shares are approximate.", "A shell's centre is the mean energy of the middle 80% of its filled states, over all its element's atoms, and its marks are the means around their 10% and 90% points. Its count includes its share of the bonds, so a formally empty shell has one too.", "What a shell has below the lowest energy that is counted, as in the 2s bands of N, O and F, is left out, so its count can be short.", "Energies are from the valence-band top, and states are counted down to −12 eV. A shell may have gaps between its marks, so its centre is a mean and needn't be a level. Weight in a distant band can pull a mark far out, and the centre too.", "The U lowers the filled states of the shell that it acts on and raises the empty ones, so these figures depend on its size.", "The shares of the highest filled and the lowest empty state are means over any states that are degenerate with them. Those within 0.3 eV can differ, since a flatter band nearby can outweigh that state.", "The rest of the states lies in shells that aren't named, such as most elements' outer s, or in no orbital, as between the atoms. Most metals' empty p shells aren't projected on, so their neighbours' counts and shares take in part of that weight.", "The empty d shell of Ca is projected on for the shares, and not for the counts.", "The d shell of Ca is wide enough to take in part of the neighbours' states, so its weight in the filled states can be too high.", "The remaining notes are on the crystal's structure and ground state.", "In our tests on oxides of divalent Mn or Ni, the gap in r²SCAN with a U was mostly too narrow, by up to 1.8 eV.", "r²SCAN+U can choose the wrong magnetic order, or give one to a crystal that really has none."], "structure": {"cell": {"a": 8.132, "b": 5.306, "c": 7.2, "beta": 91.75}, "sites": [["Ca", "2a", 0, 0, 0], ["Mn", "2c", 0, 0, 0.5], ["S", "4i", 0.362, 0, 0.7372], ["O", "4i", 0.2527, 0, 0.5727], ["O", "4i", 0.2753, 0, 0.9131], ["O", "8j", 0.0311, 0.2706, 0.2666]], "relaxed_in": "r²SCAN+U (U = 1.7 eV on Mn)", "starting_structure": "a calculated one, made by putting other elements into a structure from the Materials Project or the Crystallography Open Database and relaxing it with the learned potential PET-OMat"}, "values": {"filled_shells": {"Mn 3d": {"electrons_per_atom": 5.1, "centre_eV": -1.99, "lower_mark_eV": -4.8, "upper_mark_eV": -0.3}, "S 3p": {"electrons_per_atom": 1.2, "centre_eV": -7.22, "lower_mark_eV": -7.8, "upper_mark_eV": -4.7}, "O 2p": {"electrons_per_atom": 5.0, "centre_eV": -3.97, "lower_mark_eV": -7.9, "upper_mark_eV": -1.5}}, "shares_within_0.3_eV_of_the_valence_band_top_percent": {"Mn 3d": 56, "O 2p": 38, "S 3p": 1, "the rest": 5}, "shares_within_0.3_eV_of_the_conduction_band_bottom_percent": {"Mn 3d": 81, "Ca 3d": 8, "O 2p": 2, "S 3p": 1, "the rest": 8}, "shares_of_the_highest_filled_state_percent": {"Mn 3d": 51, "O 2p": 44, "the rest": 4}, "shares_of_the_lowest_empty_state_percent": {"Mn 3d": 75, "Ca 3d": 15, "O 2p": 2, "the rest": 8}}, "ground_state": {"method": "r²SCAN+U", "program": "our DFT code", "energy_above_hull_meV_per_atom": 18, "magnetic_order": "antiferromagnetic"}, "run_times": {"this_property": ["Our DFT code, r²SCAN+U single point with density of states, 2 runs (24 atoms, 96 k-points, 832-point k-mesh for the density of states, spin-polarised): 94 s to 1.8 min each on 16 vCPUs (AMD EPYC).", "Of these, the runs added for the analysis of the shells (methods run: r²SCAN+U) used 28 vCPU-minutes.", "Of these, the runs added for the analysis of the band edges (methods run: r²SCAN+U) used 25 vCPU-minutes.", "A calculation may also rest on runs that weren't added for it."]}}